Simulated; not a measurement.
{"step": "CH3CO* → CH3C* + O*", "face": "W(110)", "about": "Part of a network of reactions for the thermal atomic layer deposition of W on itself. The slab was cut from the crystal at rev-vdW-DF2's lattice (a = 3.172 Å), and is 6.7 Å thick, with its lowest 50% of atoms held. In rev-vdW-DF2's tests of this slab with Cl, CO and an adatom, a finer k-mesh than the energies' moved an energy of adsorption by up to 0.04 eV (2.1%), a wider cell (where the site was the same) by 0.010 eV (0.5%), and more held layers by 0.02 eV (0.8%), where the percentages are of those energies' mean size.", "method": "Plane-wave PAW DFT in our DFT code. rev-vdW-DF2 made the structures and vibrations, from starts that learned potentials proposed, and r²SCAN+rVV10, optB88-vdW and RPBE are single points on those structures. optB88-vdW is close kin to rev-vdW-DF2, so their agreement shows little, and RPBE has no dispersion, so it binds large fragments too weakly. A star marks what is adsorbed. Each fragment is alone in its cell on a clean face, where a film that grows is crowded and rough. Energies are electronic, with no zero-point energy unless they say so. The slab is W64, with its lowest 32 atoms held, in a cell of 1.14 nm² by 22.5 Å, with a dipole correction. Its k-mesh is 3×3 for structures and 3×3 for energies, which are extrapolated from a Gaussian smearing of 0.2 eV. Each energy had a search for lower electronic states. rev-vdW-DF2's also tested for a magnet, and the other methods have spin only where it found one. Wavenumbers are with the slab held still, so by the reduced mass the stretch of a bond to one of its atoms is too low, by up to about half where that atom is much the lighter. Reactants and products are each at their lowest found, and apart, from runs that aren't among those timed here. Atoms count as bonded within 1.22 times the sum of their covalent radii plus 0.1 Å, and hollows of different stacking aren't told apart.", "search": "The learned potential PET-MAD began 18 scans and 40 guesses with the bonds half made, and refined the lowest, which it also tried at 24 other places. Another learned potential climbed from 32 copies of the lowest tops. DFT tried 2 of the lowest paths, and a lower one may exist. Moves between sites and conformers are taken to be faster than the step. One calculator jumped between all these structures, which is the likely cause of any warning on its trajectory's energy.", "known_errors": ["Against 15 barriers of small molecules on Ru, Rh, Ir and NiAl, derived from measurements (three are those of functionals that match molecular beams, one of them RPBE), the mean absolute error was 0.41 eV (46% of the mean size) in rev-vdW-DF2, 0.50 (55%) in r²SCAN+rVV10, 0.35 (39%) in optB88-vdW and 0.16 (18%) in RPBE. On average rev-vdW-DF2 put the 7 from the gas 0.56 eV (77%) too low, the 5 splittings on the surface 0.29 eV (31%) too low and the 3 recombinations 0.28 eV (22%) too high. In rev-vdW-DF2, 29 differences between them of over 0.2 eV (0.87 on average) were 58% off, and 86% had the right sign. So rev-vdW-DF2 missed our pass mark (0.2 eV and 25%, with differences under 50% off and 85% right in sign). RPBE met it. Trends between faces are barely tested. No measured case had a halogen, a precursor or a large ligand, or was on Mo or a silicide.", "A random 162 steps were searched again on PET-MAD alone, about three times as hard and from another seed. In rev-vdW-DF2 its top was over 0.1 eV lower (about 14% of a typical barrier) in 24, and that much higher in 11. Only 10 of the lower ones were converged saddles that lead to the products, and those were at most 0.5 eV lower.", "As a test of the program alone, VASP made r²SCAN+rVV10 single points on the same structures for 1099 steps of smaller fragments without spin. Its barriers differed from our DFT code's by a mean 0.004 eV (0.6% of their mean size), and by at most 0.03."], "outcome": "The top is a saddle that was converged on DFT's forces, with a negative curvature along its mode. DFT relaxations from its two sides gave the structures before and after it. Those could stop at 0.05 eV/Å, so either may be a shelf and no true minimum.", "top_above_the_reactants_eV": {"rev-vdW-DF2": 0.16, "r²SCAN+rVV10": 0.16, "optB88-vdW": 0.13, "RPBE": 0.14, "range": "0.03 eV, 20% of their mean size (0.03 eV without RPBE)"}, "reaction_energy_eV": {"rev-vdW-DF2": -1.81, "r²SCAN+rVV10": -2.01, "optB88-vdW": -1.82, "RPBE": -1.84, "range": "0.20 eV, 11% of their mean size (0.20 eV without RPBE)", "signs": "agree"}, "rates": {"about": "By transition-state theory, at kT/h over the highest in free energy of the top and the two sides, with no tunnelling, diffusion or count of equivalent paths. Where two fragments meet, a constant is per site, and is to be multiplied by both coverages. The adsorbate's atoms vibrate harmonically on a rigid slab, with imaginary modes and those under 50 cm⁻¹ raised to that, which understates the entropy of what is loosely bound.", "°C": [200, 300, 400], "forward": {"rev-vdW-DF2_zero_point_change_to_the_top_eV": -0.04, "rev-vdW-DF2_prefactor_over_the_top_at_300_°C_per_s": "1.1e+13", "log10_rate_constant_per_s": {"rev-vdW-DF2": [11.8, 12.1, 12.3], "r²SCAN+rVV10": [11.7, 12.0, 12.2], "optB88-vdW": [12.1, 12.3, 12.4], "RPBE": [11.9, 12.2, 12.3], "range": [0.4, 0.3, 0.2], "range_without_RPBE": [0.4, 0.3, 0.2]}}, "backward": {"rev-vdW-DF2_zero_point_change_to_the_top_eV": -0.01, "rev-vdW-DF2_prefactor_over_the_top_at_300_°C_per_s": "3.2e+12", "log10_rate_constant_per_s": {"rev-vdW-DF2": [-8.3, -4.7, -2.1], "r²SCAN+rVV10": [-10.5, -6.5, -3.6], "optB88-vdW": [-8.1, -4.5, -1.9], "RPBE": [-8.5, -4.8, -2.2], "range": [2.4, 2.0, 1.7], "range_without_RPBE": [2.4, 2.0, 1.7]}}}, "in_rev-vdW-DF2": {"apart": {"CH3CO*": "C to 3 W; O to 2 W", "CH3C*": "C to 4 W", "O*": "O to 3 W"}, "along_the_path": {"before": {"eV_against_the_top_on_the_structures_mesh": -0.16, "parting_C5–O6_Å": 1.47, "bonded": "C to 3 W; O to 2 W"}, "top": {"eV_against_the_top_on_the_structures_mesh": 0.0, "parting_C5–O6_Å": 1.78, "bonded": "C to 3 W; O to 2 W"}, "after": {"eV_against_the_top_on_the_structures_mesh": -1.98, "parting_C5–O6_Å": 3.31, "bonded": "C to 4 W; O to 3 W"}}, "at_the_top": {"bonds_to_the_slab_Å": {"C5–W(s)": [2.11, 2.15, 2.65], "O6–W(s)": [2.02, 2.09]}, "own_bonds_Å": {"C1–H2": 1.1, "C1–H3": 1.1, "C1–H4": 1.1, "C1–C5": 1.5, "C5–O6": 1.78}, "bader_charge_e": -1.38, "bader_charges_e": {"C1": 0.05, "H2": 0.03, "H3": 0.03, "H4": 0.03, "C5": -0.54, "O6": -0.98}, "work_function_eV": {"clean": 5.02, "with_it": 4.75}, "d_band_centre_of_the_bonded_atoms_when_clean_eV": 0.0, "largest_move_of_a_slab_atom_Å": 0.1, "wavenumbers_cm-1": "390i 93 147 174 204 332 358 425 539 950 990 1110 1335 1401 1416 2920 2986 3001", "structure_Å": "C1 0.00 0.00 3.05; H2 0.45 -0.98 3.25; H3 -0.97 0.05 3.56; H4 0.66 0.77 3.47; C5 -0.15 0.15 1.57; O6 -0.96 1.73 1.46; W(s) 0.42 2.27 0.08; W(s) 1.32 -0.31 0.05; W(s) -1.50 -0.42 0.05; W(s) -2.40 2.25 0.05"}}, "run_times": ["a search for a fragment's poses with the learned potential PET-MAD (70 atoms): 267 s on 16 vCPUs (AMD EPYC).", "a search for a step's saddles with the learned potential PET-MAD (70 atoms): 1,065 s on 16 vCPUs (Intel Xeon).", "rev-vdW-DF2 search for a saddle and its ends in our DFT code, with the learned potential PET-MAD choosing the steps (70 atoms): 914 s on 16 vCPUs (AMD EPYC).", "rev-vdW-DF2 relaxation of a slab in our DFT code (64 atoms): 78 s on 16 vCPUs (Intel Xeon).", "rev-vdW-DF2 single point on a slab in our DFT code, with a search for lower electronic states, 3 runs (64 to 70 atoms): 35 to 337 s each on 16 vCPUs (AMD EPYC).", "r²SCAN+rVV10 single point on a slab in our DFT code, with a search for lower electronic states, 2 runs (64 to 70 atoms): 137 to 196 s each on 16 vCPUs (AMD EPYC, Intel Xeon).", "optB88-vdW single point on a slab in our DFT code, with a search for lower electronic states, 2 runs (64 to 70 atoms): 72 to 75 s each on 16 vCPUs (AMD EPYC).", "RPBE single point on a slab in our DFT code, with a search for lower electronic states, 2 runs (64 to 70 atoms): 36 to 47 s each on 16 vCPUs (AMD EPYC, Intel Xeon).", "searches for saddles and their ends with a learned potential, and not DFT (70 atoms): 15 s on one shared H100.", "rev-vdW-DF2 force constants of an adsorbate by finite differences in our DFT code (70 atoms): 972 s on 16 vCPUs (Intel Xeon)."]}